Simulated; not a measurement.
{"formula": "CsAgThS3", "space_group": "Cmcm", "property": "relaxed structure and formation energy", "method": {"name": "r²SCAN+rVV10", "program": "our DFT code"}, "notes": ["A learned potential took the relaxation's first steps, and DFT finished it. No distortion of lower symmetry was looked for, except any that an order of spins or orbitals brings, so the crystal may be unstable against one.", "The values with spin–orbit coupling rest on a further run, with no atom moved. All the others leave it out. In our tests on ThN and ThTe, the coupling raised the formation energy by 0.01 eV per atom in our DFT code, but by 0.06 and 0.03 in VASP.", "The hull is built from a list of measured and predicted phases of these elements, in the same method. Most of those were relaxed by a learned potential and then loosely by DFT, which in a few left the potential's cell as it was.", "In our tests the cohesive energies of 22 transition metals missed by 0.4 eV per atom on average, and a compound carries its elements' errors in proportion.", "In our tests the cohesive energies of Th to Cm missed by up to 1 eV per atom.", "A label such as S1 counts that element's sites, in the structure's order.", "The formation energy is relative to bcc Cs, fcc Ag, fcc Th and orthorhombic S₈.", "Our list of phases has no other structure of this formula, so none was compared.", "Thorium has no stable isotope, so this crystal is radioactive.", "r²SCAN+rVV10 puts Cu's and Ag's filled d levels too high, so such a compound's gap is typically 0.6 to 1.1 eV too narrow, and can close."], "values": {"formation_energy_eV_per_atom": -1.664, "energy_above_hull_meV_per_atom": 0, "cohesive_energy_eV_per_atom": 4.92, "band_gap_eV": 2.79, "gap_is_direct": false, "least_direct_gap_eV": 2.81, "density_g_per_cm3": 5.55, "volume_Å3_per_atom": 28.35, "magnetic_order": "none", "formation_energy_with_spin_orbit_eV_per_atom": -1.662, "band_gap_with_spin_orbit_eV": 2.78, "least_direct_gap_with_spin_orbit_eV": 2.81, "dimensions_of_bonding": 3, "is_polar": false, "nearest_neighbours_Å": {"Ag–S": 2.51, "Th–S": 2.81, "Cs–S": 3.49}, "neighbours": {"Cs": "8 S (2 at 3.49, 2 at 3.64 and 4 at 3.71 Å)", "Ag": "4 S (2 at 2.51 and 2 at 2.58 Å) and 4 Th at 3.47 Å [AgS₄ tetrahedron, angles 106 to 125°]", "Th": "6 S (4 at 2.81 and 2 at 2.82 Å) and 4 Ag at 3.47 Å [ThS₆ octahedron, angles 83 to 97°]", "S1": "2 Ag at 2.58 Å, 2 Th at 2.82 Å and 2 Cs at 3.49 Å", "S2": "1 Ag at 2.51 Å, 2 Th at 2.81 Å and 3 Cs (1 at 3.64 and 2 at 3.71 Å)"}, "shortest_distances_of_other_pairs_Å": {"Cs–Ag": 3.88}, "lowest_mixture_of_other_formulas": [{"formula": "Cs2Ag2ThS4", "space_group": "C2/m", "share_of_atoms": 0.75, "formation_energy_eV_per_atom": -1.403, "structure_is_from": "Alexandria"}, {"formula": "ThS2", "space_group": "Pnma", "share_of_atoms": 0.25, "formation_energy_eV_per_atom": -2.329, "structure_is_from": "the Materials Project"}], "energy_above_that_mixture_meV_per_atom": -29}, "structure": {"cell": {"a": 4.207, "b": 15.063, "c": 10.738}, "sites": [["Cs", "4c", 0, 0.259, 0.25], ["Ag", "4c", 0, 0.5426, 0.25], ["Th", "4a", 0, 0, 0], ["S", "4c", 0, 0.9435, 0.25], ["S", "8f", 0, 0.3801, 0.5433]], "relaxed_in": "r²SCAN+rVV10", "before_relaxation": {"source": "a calculated one from the Open Quantum Materials Database", "space_group": "Cmcm", "cell": {"a": 4.234, "b": 15.47, "c": 10.782}, "sites": [["Cs", "4c", 0, 0.2574, 0.25], ["Ag", "4c", 0, 0.5392, 0.25], ["Th", "4a", 0, 0, 0], ["S", "4c", 0, 0.9428, 0.25], ["S", "8f", 0, 0.3835, 0.5438]]}}, "notes_on_the_results": {"notes": ["Through its 4 S, Ag shares edges with 4 Th, and corners with 2 Ag (Ag–S–Ag 109°). Through its 6 S, Th shares edges with 4 Ag and 2 Th, and corners with 2 Th (Th–S–Th 145°). That count leaves out Cs.", "The relaxed crystal is itself among the listed phases, one built by analogy with a form of CsAgNpS₃.", "No moments survive from a start with parallel spins.", "The band gap is indirect, from a point near k = (0, 1, 0.33) to the zone-boundary point k = (0, 1, 0). At their nearest, the two edges' k-points lie 0.20 Å⁻¹ apart. The least direct gap lies at a point near k = (0, 1, 0.21). Here k is in the reciprocal axes of the conventional cell."], "on_the_method": {"known_error": "On compounds with a large volume per atom in our tests, it missed measured formation enthalpies by 0.06 eV per atom and volumes by 1.7% on average. Its competing phases and elements may have used any of our builds. Put on one zero, their energies agreed within 0.13 meV per atom in nine of ten, but about one magnetic run in fifty ended in another state."}}, "run_times": {"relaxation_and_ground_state": ["The learned potential PET-MAD, first guess at the structure, which DFT may not use (12 atoms): 11 s on 4 vCPUs (Intel Xeon).", "Our DFT code, r²SCAN+rVV10 single point, 3 runs (12 atoms): from 11 s (24 k-points) to 25 s (48 k-points, spin-polarised) on 4 vCPUs (Intel Xeon), summing to 57 s.", "Our DFT code, r²SCAN+rVV10 relaxation (12 atoms, 48 k-points, 5 steps): 11 s on 16 vCPUs (Intel Xeon).", "Our DFT code, r²SCAN+rVV10 single point with band energies (12 atoms, 48 k-points, bands at 53 k-points): 10 s on 16 vCPUs (Intel Xeon).", "Our DFT code, r²SCAN+rVV10 single point with band energies, 3 runs (12 atoms, 48 k-points): from 17 s (bands at 10 k-points) to 25 s (bands at 26 k-points) on 4 vCPUs (Intel Xeon), summing to 62 s.", "Our DFT code, r²SCAN+rVV10+SOC single point with band energies (12 atoms, 24 k-points, bands at 12 k-points): 7 s on 16 vCPUs (AMD EPYC).", "Together these used 16 vCPU-minutes."]}}